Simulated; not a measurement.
{"formula": "C12H9ClN4O6", "space_group": "P2_1", "property": "band gap", "method": {"name": "HSE06, without phonons or spin–orbit coupling, but for the values that name the coupling", "program": "dft", "known_error": ""}, "notes": ["Coordinates of k are in the reciprocal axes of the conventional cell."], "structure": {"cell": {"a": 3.623, "b": 12.574, "c": 14.163, "beta": 94.41}, "sites": [["C", "2a", 0.0234, 0, 0.4404], ["C", "2a", 0.0451, 0.3554, 0.125], ["C", "2a", 0.0503, 0.0332, 0.8127], ["C", "2a", 0.0751, 0.4295, 0.1977], ["C", "2a", 0.1148, 0.8578, 0.2969], ["C", "2a", 0.0988, 0.5216, 0.655], ["C", "2a", 0.1243, 0.8883, 0.9607], ["C", "2a", 0.1931, 0.9052, 0.4623], ["C", "2a", 0.2052, 0.0649, 0.901], ["C", "2a", 0.2438, 0.833, 0.3889], ["C", "2a", 0.2487, 0.9927, 0.9763], ["C", "2a", 0.4246, 0.0192, 0.0728], ["H", "2a", 0.0174, 0.5586, 0.5055], ["H", "2a", 0.0237, 0.0879, 0.7537], ["H", "2a", 0.1444, 0.8023, 0.2393], ["H", "2a", 0.1455, 0.2748, 0.135], ["H", "2a", 0.1559, 0.8324, 0.0185], ["H", "2a", 0.3201, 0.6676, 0.6325], ["H", "2a", 0.2934, 0.8862, 0.5342], ["H", "2a", 0.3599, 0.6243, 0.7498], ["H", "2a", 0.2739, 0.452, 0.8212], ["O", "2a", 0.1934, 0.4539, 0.3584], ["O", "2a", 0.4154, 0.1067, 0.1098], ["O", "2a", 0.4332, 0.3164, 0.2944], ["O", "2a", 0.4138, 0.4351, 0.8872], ["O", "2a", 0.5052, 0.6779, 0.341], ["O", "2a", 0.517, 0.7108, 0.4917], ["N", "2a", 0.0543, 0.4491, 0.7244], ["N", "2a", 0.2449, 0.3978, 0.2903], ["N", "2a", 0.264, 0.6127, 0.6813], ["N", "2a", 0.431, 0.7344, 0.4082], ["Cl", "2a", 0.3512, 0.1952, 0.9109]], "relaxed_in": "r²SCAN+rVV10", "starting_structure": "a measured one from the Crystallography Open Database"}, "values": {"band_gap_eV": 2.87, "gap_type": "direct", "valence_top_at": "zone-boundary point k = (0.5, 0, 0)", "conduction_bottom_at": "zone-boundary point k = (0.5, 0, 0)", "least_direct_gap_eV": 2.87, "band_gap_with_spin_orbit_eV": 2.87}, "ground_state": {"method": "r²SCAN+rVV10", "program": "dft", "energy_above_hull_meV_per_atom": 411, "band_gap_eV": 2.09, "magnetic_order": "none"}, "notes_on_the_results": {"notes": ["Spin–orbit coupling doesn't change the gap in r²SCAN on this structure, and so is taken not to change HSE06's.", "The remaining notes are on the crystal's structure and ground state.", "Its volume ends 5% smaller than in the measured structure from which it began. The calculation leaves out thermal and zero-point expansion."]}, "run_times": {"this_property": ["HSE06 single point with band energies (64 atoms, 24 k-points, bands at 5 k-points): 2.5 min on 32 vCPUs (Intel Xeon).", "r²SCAN single point, 2 runs (64 atoms): 7 s (20 k-points) and 15 s (64 k-points) on 16 vCPUs (AMD EPYC).", "r²SCAN single point with band energies, 2 runs (64 atoms, 20 k-points): 60 s (bands at 40 k-points) and 68 s (bands at 68 k-points) on 16 vCPUs (Intel Xeon).", "r²SCAN+SOC single point with band energies (64 atoms, 20 k-points, with a search for the band edges over many further k-points): 1.9 min on 16 vCPUs (AMD EPYC).", "Together these used 2.5 vCPU-hours.", "Of these, the runs added for a study of the band edges with spin–orbit coupling (methods run: r²SCAN, r²SCAN+SOC) used 70 vCPU-minutes.", "A calculation may also rest on runs that weren't added for it."]}}